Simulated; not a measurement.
{"formula": "Rb3V5O14", "space_group": "P31m", "property": "electronic permittivity and Born charges", "method": {"name": "HSE06 perturbation theory, with the ions held, on the structure from r²SCAN", "program": "dft", "known_error": "In our tests of HSE06 on 19 crystals without moments, the electronic permittivity was typically 2% from the measured one, and at worst 35% too low."}, "notes": ["The indices and the reflectance, at normal incidence, hold well below the gap and above the vibrations, and the polarisability is by Clausius and Mossotti's relation. A single permittivity is a mean over directions, and the single index and the reflectance follow from the mean electronic permittivity. The principal indices are listed lowest first, and the birefringence is their spread.", "Tensors have x along a and y in the plane of a and b, and a Born tensor is that of the atom at its site's listed position, with a row for each direction of the field. An element's sites are numbered in the structure's order.", "The structure's stability wasn't tested in HSE06.", "The remaining notes are on the crystal's structure and ground state.", "In our tests on thirteen oxides of pentavalent V, the gap in r²SCAN was from 13% narrower than the measured one to 30% wider, and more often wider."], "structure": {"cell": {"a": 8.657, "c": 5.373}, "sites": [["Rb", "3c", 0.3855, 0, 0], ["V", "2b", "1/3", "2/3", 0.4774], ["V", "3c", 0.7701, 0, 0.4939], ["O", "2b", "1/3", "2/3", 0.7801], ["O", "3c", 0.1676, 0, 0.4336], ["O", "3c", 0.7461, 0, 0.789], ["O", "6d", 0.1688, 0.7081, 0.3667]], "relaxed_in": "r²SCAN", "starting_structure": "a measured one from the Crystallography Open Database"}, "values": {"electronic_permittivity": 3.69, "refractive_index": 1.92, "principal_refractive_indices": [1.644, 2.046, 2.046], "birefringence": 0.403, "reflectance_below_the_gap": 0.1, "electronic_polarisability_Å3_per_formula_unit": 39.4, "electronic_permittivity_tensor": [[4.19, 0, 0], [0, 4.19, 0], [0, 0, 2.7]], "born_charges_e": [{"site": "Rb", "mean": 1.3, "tensor": [[1.23, 0, 0.01], [0, 1.2, 0], [-0.02, 0, 1.47]]}, {"site": "V1", "mean": 4.5, "tensor": [[5.35, 0.38, 0], [-0.38, 5.35, 0], [0, 0, 2.82]]}, {"site": "V2", "mean": 5.69, "tensor": [[8.09, 0, -0.03], [0, 6.52, 0], [-0.01, 0, 2.44]]}, {"site": "O1", "mean": -1.24, "tensor": [[-0.77, -0.02, 0], [0.02, -0.77, 0], [0, 0, -2.18]]}, {"site": "O2", "mean": -2.65, "tensor": [[-1.7, 0, 0.29], [0, -5.62, 0], [0.23, 0, -0.63]]}, {"site": "O3", "mean": -1.09, "tensor": [[-0.75, 0, 0.75], [0, -0.72, 0], [0.18, 0, -1.81]]}, {"site": "O4", "mean": -2.71, "tensor": [[-5.67, 1.07, -0.12], [1.36, -1.51, -0.07], [-0.13, 0, -0.95]]}]}, "ground_state": {"method": "r²SCAN", "program": "dft", "energy_above_hull_meV_per_atom": 0, "magnetic_order": "none"}, "run_times": {"this_property": ["HSE06 single point (22 atoms, 16 k-points): 44 s on 16 vCPUs (Intel Xeon).", "HSE06 DFPT permittivity and Born charges with their ground state (22 atoms, 16 k-points, further k-points of its own for the field's response): 96 s on 16 vCPUs (Intel Xeon).", "Together these used 37 vCPU-minutes."]}}